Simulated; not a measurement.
{"formula": "NiPtCu3", "space_group": "Pnma", "property": "relaxed structure and formation energy", "method": {"name": "r²SCAN", "program": "dft", "known_error": "On magnetic metals in our tests, it missed measured formation enthalpies by 0.08 eV per atom and volumes by 2% on average. Its competing phases and elements may have used any of our builds. Put on one zero, their energies agreed within 0.13 meV per atom in nine of ten, but about one magnetic run in fifty ended in another state."}, "notes": ["A learned potential took the relaxation's first steps, and DFT finished it. No distortion of lower symmetry was looked for, except any that an order of spins or orbitals brings, so the crystal may be unstable against one.", "The values with spin–orbit coupling rest on a further run, with no atom moved and the spins started along c. All the others leave it out.", "The hull is built from a list of measured and predicted phases of these elements, in the same method. Most of those were relaxed by a learned potential and then loosely by DFT, which in a few left the potential's cell as it was.", "In our tests the cohesive energies of 22 transition metals missed by 0.4 eV per atom on average, and a compound carries its elements' errors in proportion.", "The states at the Fermi level are averaged over about 0.1 eV.", "A label such as Cu1 counts that element's sites, in the structure's order.", "The formation energy is relative to ferromagnetic fcc Ni, fcc Pt and fcc Cu.", "Our list of phases has no other structure of this formula, so none was compared."], "caution": "Some of these results are doubtful; see the notes after them.", "values": {"formation_energy_eV_per_atom": -0.071, "energy_above_hull_meV_per_atom": 57, "cohesive_energy_eV_per_atom": 4.47, "band_gap_eV": 0.0, "states_at_fermi_level_per_eV_per_atom": 0.59, "unenhanced_sommerfeld_coefficient_mJ_per_K2_per_mol_of_atoms": 1.4, "density_g_per_cm3": 12.18, "volume_Å3_per_atom": 12.11, "magnetic_order": "ferromagnetic", "kind_of_order_is_decided_in_this_method": false, "net_moment_μB_per_formula_unit": 0.52, "formation_energy_with_spin_orbit_eV_per_atom": -0.064, "band_gap_with_spin_orbit_eV": 0.0, "states_at_fermi_level_with_spin_orbit_per_eV_per_atom": 0.62, "dimensions_of_bonding": 3, "is_polar": false, "nearest_neighbours_Å": {"Ni–Cu": 2.49, "Pt–Cu": 2.55}, "neighbours": {"Ni": "8 Cu at 2.49 to 2.66 Å, 2 Ni at 2.49 Å and 2 Pt at 2.61 Å [cuboctahedron]", "Pt": "10 Cu at 2.55 to 2.63 Å and 2 Ni at 2.61 Å [cuboctahedron]", "Cu1": "4 Pt (2 at 2.57 and 2 at 2.60 Å), 7 Cu at 2.58 to 2.61 Å and 1 Ni at 2.60 Å [cuboctahedron]", "Cu2": "3 Ni (1 at 2.49 and 2 at 2.56 Å), 6 Cu (2 at 2.54, 2 at 2.59 and 2 at 2.61 Å) and 3 Pt (1 at 2.57, 1 at 2.59 and 1 at 2.63 Å) [cuboctahedron]", "Cu3": "4 Ni (1 at 2.50, 2 at 2.55 and 1 at 2.66 Å), 5 Cu (2 at 2.54, 1 at 2.60 and 2 at 2.61 Å) and 3 Pt (1 at 2.55 and 2 at 2.60 Å) [cuboctahedron]"}, "shortest_distances_of_other_pairs_Å": {"Pt–Pt": 3.65}, "lowest_mixture_of_other_formulas": [{"formula": "PtCu3", "space_group": "P4/mmm", "share_of_atoms": 0.8, "formation_energy_eV_per_atom": -0.16, "structure_is_by_analogy": true}, {"formula": "Ni", "share_of_atoms": 0.2}], "energy_above_that_mixture_meV_per_atom": 57}, "structure": {"cell": {"a": 5.16, "b": 3.648, "c": 12.871}, "sites": [["Ni", "4c", 0.1174, 0.25, 0.0464], ["Pt", "4c", 0.1277, 0.25, 0.6487], ["Cu", "4c", 0.1231, 0.25, 0.2482], ["Cu", "4c", 0.1262, 0.25, 0.8532], ["Cu", "4c", 0.1325, 0.25, 0.4502]], "relaxed_in": "r²SCAN", "before_relaxation": {"source": "a calculated one from the Alexandria database", "space_group": "Pnma", "cell": {"a": 5.236, "b": 3.654, "c": 13.088}, "sites": [["Ni", "4c", 0.118, 0.25, 0.047], ["Pt", "4c", 0.1297, 0.25, 0.6485], ["Cu", "4c", 0.1219, 0.25, 0.2487], ["Cu", "4c", 0.1273, 0.25, 0.8531], ["Cu", "4c", 0.132, 0.25, 0.4505]]}}, "notes_on_the_results": {"notes": ["The magnetic order is undecided, since the lowest states are too close to rank with confidence. DFT often gives a metal weak moments that the real one lacks, so this one's may not be real."]}, "run_times": {"relaxation_and_ground_state": ["The learned potential PET-OMat, first guess at the structure, which DFT may not use (20 atoms): 13 s on 4 vCPUs (AMD EPYC).", "r²SCAN single point (20 atoms, 40 k-points, spin-polarised): 21 s on 4 vCPUs (AMD EPYC).", "r²SCAN single point, 15 runs: from 10 s (20 atoms, 216 k-points, light settings) to 1.9 min (40 atoms, 96 k-points, spin-polarised, light settings) on 16 vCPUs (AMD EPYC), summing to 11 min.", "r²SCAN relaxation (20 atoms, 140 k-points, spin-polarised, 5 steps): 20 s on 16 vCPUs (AMD EPYC).", "r²SCAN single point with band energies (20 atoms, 378 k-points, bands at 186 k-points, spin-polarised): 46 s on 16 vCPUs (AMD EPYC).", "r²SCAN single point with density of states (20 atoms, 96 k-points, 768-point k-mesh for the density of states, spin-polarised): 28 s on 16 vCPUs (AMD EPYC).", "r²SCAN+SOC single point with density of states (20 atoms, 96 k-points, 768-point k-mesh for the density of states): 2.0 min on 16 vCPUs (AMD EPYC).", "Together these used 3.9 vCPU-hours."]}}